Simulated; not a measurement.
{"formula": "Tl2PtBrCl3", "space_group": "Amm2", "property": "relaxed structure and formation energy", "method": {"name": "r²SCAN+rVV10", "program": "our DFT code"}, "notes": ["A learned potential took the relaxation's first steps, and DFT finished it. No distortion of lower symmetry was looked for, except any that an order of spins or orbitals brings, so the crystal may be unstable against one.", "The values with spin–orbit coupling rest on a further run, with no atom moved. All the others leave it out. In our tests on six compounds, our DFT code and VASP differed by 0.01 eV per atom on average in the coupling's effect on the formation energy.", "The hull is built from a list of measured and predicted phases of these elements, in the same method. Most of those were relaxed by a learned potential and then loosely by DFT, which in a few left the potential's cell as it was.", "In our tests the cohesive energies of 22 transition metals missed by 0.4 eV per atom on average, and a compound carries its elements' errors in proportion.", "Without spin–orbit coupling, which lowers free atoms of Tl, Pb, Bi and Po, the cohesive energy is too high.", "A label such as Cl1 counts that element's sites, in the structure's order.", "The formation energy is relative to hcp Tl, fcc Pt, solid Br₂ and Cl₂ molecules.", "Our list of phases has no other structure of this formula, so none was compared.", "In our tests on compounds of Rh, Ir, Pd, Pt or Au with oxygen or a halogen, the gap in r²SCAN+rVV10 was typically 30 to 50% narrower than HSE06's, which may itself be too wide."], "structure": {"cell": {"a": 4.213, "b": 10.264, "c": 9.819}, "sites": [["Tl", "4d", 0, 0.2422, 0], ["Pt", "2b", 0.5, 0, 0.251], ["Br", "2b", 0.5, 0, 0.4992], ["Cl", "2b", 0.5, 0, 0.0144], ["Cl", "4e", 0.5, 0.2249, 0.2503]], "relaxed_in": "r²SCAN+rVV10", "before_relaxation": {"source": "a calculated one, made by putting other elements into a structure from the Materials Project or the Crystallography Open Database and relaxing it with the learned potential PET-OMat", "space_group": "Amm2", "cell": {"a": 4.358, "b": 10.51, "c": 10.334}, "sites": [["Tl", "4d", 0, 0.243, 0], ["Pt", "2b", 0.5, 0, 0.247], ["Br", "2b", 0.5, 0, 0.484], ["Cl", "2b", 0.5, 0, 0.0216], ["Cl", "4e", 0.5, 0.2208, 0.2469]]}}, "values": {"formation_energy_eV_per_atom": -0.897, "energy_above_hull_meV_per_atom": 44, "cohesive_energy_eV_per_atom": 3.22, "band_gap_eV": 1.36, "gap_is_direct": false, "least_direct_gap_eV": 1.94, "density_g_per_cm3": 6.18, "volume_Å3_per_atom": 30.33, "magnetic_order": "none", "formation_energy_with_spin_orbit_eV_per_atom": -0.837, "band_gap_with_spin_orbit_eV": 1.32, "least_direct_gap_with_spin_orbit_eV": 1.71, "dimensions_of_bonding": 3, "is_polar": true, "nearest_neighbours_Å": {"Pt–Cl": 2.31, "Pt–Br": 2.44, "Tl–Cl": 3.24}, "neighbours": {"Tl": "6 Cl (2 at 3.24, 2 at 3.25 and 2 at 3.26 Å) and 2 Br at 3.38 Å [TlCl₆Br₂ cube]", "Pt": "3 Cl (2 at 2.31 and 1 at 2.32 Å) and 1 Br at 2.44 Å [PtCl₃Br square]", "Br": "1 Pt at 2.44 Å and 4 Tl at 3.38 Å", "Cl1": "1 Pt at 2.32 Å and 4 Tl at 3.26 Å", "Cl2": "1 Pt at 2.31 Å and 4 Tl (2 at 3.24 and 2 at 3.25 Å)"}, "lowest_mixture_of_other_formulas": [{"formula": "Tl2PtCl6", "space_group": "Fm-3m", "share_of_atoms": 0.643, "formation_energy_eV_per_atom": -1.04, "structure_is_from": "the Materials Project"}, {"formula": "TlBr", "space_group": "Pm-3m", "share_of_atoms": 0.286, "formation_energy_eV_per_atom": -0.954, "structure_is_from": "the Materials Project"}, {"formula": "Pt", "share_of_atoms": 0.071}], "energy_above_that_mixture_meV_per_atom": 44}, "notes_on_the_results": {"notes": ["Through its 2 Br and 6 Cl, Tl shares faces with 2 Tl, edges with 4 Tl and 4 Pt, and corners with 8 Tl. Through its 1 Br and 3 Cl, Pt shares edges with 8 Tl.", "No moments survive from a start with parallel spins.", "The band gap is indirect, from Γ to the zone-boundary point k = (0, 1, 0). The least direct gap lies at the zone-boundary point k = (0, 1, 0). Here k is in the reciprocal axes of the conventional cell."], "on_the_method": {"known_error": "On compounds with a large volume per atom in our tests, it missed measured formation enthalpies by 0.06 eV per atom and volumes by 1.7% on average. Its competing phases and elements may have used any of our builds. Put on one zero, their energies agreed within 0.13 meV per atom in nine of ten, but about one magnetic run in fifty ended in another state."}}, "run_times": {"relaxation_and_ground_state": ["Our DFT code, r²SCAN+rVV10 single point, 2 runs (7 atoms): 8 s (24 k-points) and 20 s (48 k-points, spin-polarised) on 4 vCPUs (Intel Xeon).", "Our DFT code, r²SCAN+rVV10 relaxation (7 atoms, 48 k-points, 6 steps): 23 s on 4 vCPUs (Intel Xeon).", "Our DFT code, r²SCAN+rVV10 relaxation (7 atoms, 180 k-points, 2 steps): 9 s on 16 vCPUs (Intel Xeon).", "Our DFT code, r²SCAN+rVV10 single point with band energies, 2 runs (7 atoms, 48 k-points): 12 s (bands at 8 k-points) and 24 s (bands at 68 k-points) on 4 vCPUs (Intel Xeon).", "Our DFT code, r²SCAN+rVV10+SOC single point with band energies (7 atoms, 24 k-points, bands at 12 k-points): 4 s on 16 vCPUs (AMD EPYC).", "Together these used 9.3 vCPU-minutes."]}}